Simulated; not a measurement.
{"formula": "CaS3O10", "space_group": "P2_1/c", "property": "effective masses", "method": {"name": "r²SCAN without spin–orbit coupling or phonons, as the bare bands' conductivity masses, averaged over each edge's carriers at 300 K", "program": "The DFT code and BoltzTraP2 26.3.1", "known_error": "We have no test on bands as narrow as its holes', whose masses depend strongly on the functional, and whose real carriers often hop as small polarons, while in our tests the electrons' masses of 12 semiconductors were 8% off HSE06's."}, "notes": ["A carrier's mass is the harmonic mean over directions.", "The distance to the next band is the least at one k-point, among the states within 0.1 eV of the edge.", "Values are capped at 50 mₑ. A heavier mass is only rough, and the interpolation's noise can make it far too light.", "Coordinates of k are in the reciprocal axes of the conventional cell.", "The remaining notes are on the crystal's structure and ground state.", "The gap in r²SCAN is typically 20 to 30% too narrow, by our tests."], "structure": {"cell": {"a": 8.425, "b": 9.075, "c": 12.935, "beta": 128.83}, "sites": [["Ca", "4e", 0.2259, 0.2253, 0.0228], ["S", "4e", 0.0556, 0.0763, 0.2128], ["S", "4e", 0.2961, 0.612, 0.1388], ["S", "4e", 0.3533, 0.6645, 0.502], ["O", "4e", 0.0078, 0.5759, 0.6728], ["O", "4e", 0.0918, 0.6552, 0.0795], ["O", "4e", 0.1182, 0.1609, 0.1497], ["O", "4e", 0.1646, 0.1045, 0.3511], ["O", "4e", 0.1784, 0.6497, 0.3488], ["O", "4e", 0.3196, 0.5644, 0.5716], ["O", "4e", 0.328, 0.0423, 0.6338], ["O", "4e", 0.3299, 0.6721, 0.0273], ["O", "4e", 0.4526, 0.6863, 0.26], ["O", "4e", 0.4608, 0.1578, 0.9793]], "relaxed_in": "r²SCAN", "starting_structure": "a calculated one from the Materials Project"}, "values": {"electron_mass_mₑ": 1.0, "electron_masses_by_direction_mₑ": {"at 15° from the normal to the ab plane": 0.93, "along b": 1.1, "at 15° from a": 1.2}, "electron_density_of_states_mass_mₑ": 0.97, "effective_density_of_conduction_states_at_300_K_per_cm3": 2.4e+19, "conduction_bottom_at": "Γ", "distance_to_the_next_conduction_band_eV": 0.2, "hole_mass_mₑ": 11, "hole_masses_by_direction_mₑ": {"at 10° from the normal to the bc plane": 5.9, "along b": 10, "at 10° from c": "over 50"}, "hole_density_of_states_mass_mₑ": 11, "effective_density_of_valence_states_at_300_K_per_cm3": 9.7e+20, "valence_top_at": "zone-boundary point k = (0.5, 0, 0)", "distance_to_the_next_valence_band_eV": 0.0}, "ground_state": {"method": "r²SCAN", "program": "dft", "energy_above_hull_meV_per_atom": 0, "magnetic_order": "none"}, "notes_on_the_results": {"notes": ["The valence band comes within 0.02 eV of its top at Γ too.", "Holes, whose edge lies at the zone-boundary point k = (0.5, 0, 0): 5.94 mₑ at 10° from the normal to the bc plane, 10.4 along b and over 500 at 10° from c, with a harmonic mean of 11.2. Their band comes within 0.02 eV of that edge at Γ, where the gap counts as direct. Their density-of-states mass, with all bands and valleys, is 11.4 mₑ. At the edge's own wavevector, the next band lies 0.15 eV lower. Among the states within 0.1 eV of the edge, that vertical distance falls to zero."]}, "run_times": {"this_property": ["r²SCAN single point with band energies, 6 runs (56 atoms, 12 k-points): from 11 s (bands at 1 k-point) to 2.6 min (bands at 320 k-points) on 16 vCPUs (AMD EPYC), summing to 8.5 min.", "BoltzTraP2, band interpolation and Boltzmann transport (56 atoms, 12 bands, 415 irreducible k-points): 3 s on 4 vCPUs (Intel Xeon).", "Together these used 2.3 vCPU-hours."]}}